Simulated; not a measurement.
{"formula": "KScBr4", "space_group": "C2/c", "property": "Bader charges", "method": {"name": "r²SCAN+rVV10, with Bader's analysis of the density", "program": "our DFT code", "known_error": "In our tests on over 100 crystals, our DFT code's and VASP's mean charges of an element differed by 0.01 e in the median, and by about 0.3 e at most, in perchlorates, where our DFT code's match a calculation with all the electrons."}, "notes": ["A Bader charge is not an oxidation state: in a salt it's usually smaller, and in an alloy it also counts how the atoms share the space.", "Our own script averages the atoms' charges, and gives any maximum of the density on a bond between two like atoms of a non-metal or metalloid to those atoms.", "The remaining notes are on the crystal's structure and ground state.", "The gap of a halide in r²SCAN+rVV10 is typically 25 to 35% too narrow, by our tests."], "caution": "The crystal's structure or ground state is in some doubt; see the notes after the results.", "structure": {"cell": {"a": 9.46, "b": 14.758, "c": 6.683, "beta": 123.28}, "sites": [["K", "4e", 0, 0.137, 0.25], ["Sc", "4e", 0, 0.5821, 0.25], ["Br", "8f", 0.1583, 0.2962, 0.6817], ["Br", "8f", 0.2054, 0.4536, 0.2177]], "relaxed_in": "r²SCAN+rVV10", "starting_structure": "a calculated one from the Alexandria database"}, "values": {"mean_charges_e": {"K": 0.86, "Sc": 1.92, "Br": -0.7}, "mean_basin_volumes_Å3": {"K": 22.2, "Sc": 10.6, "Br": 38.7}}, "ground_state": {"method": "r²SCAN+rVV10", "program": "our DFT code", "energy_above_hull_meV_per_atom": 43, "magnetic_order": "none"}, "notes_on_the_results": {"notes": ["The basins leave out 4% of the cell, where the density is under 0.001 electrons per bohr³.", "The remaining notes are on the crystal's structure and ground state.", "The crystal's relaxation moved far from the starting structure."]}, "run_times": {"this_property": ["Our DFT code, r²SCAN+rVV10 single point with Bader charges (12 atoms, 105 k-points): 11 s on 16 vCPUs (Intel Xeon)."]}}